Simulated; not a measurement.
{"formula": "AgCuCdSiS4", "space_group": "I-4", "property": "point defect", "of": {"defect": "Ag on Cd's site"}, "method": {"name": "HSE06 supercell at one k-point, with the atoms held where r²SCAN left them after a search in PBEsol, and corrected for its size", "program": "VASP 6.6.1, with our DFT code for the band gap and the permittivities, and pydefect 0.10.1 for the correction", "known_error": "This sort of defect wasn't checked systematically, but donors' levels deeper than 0.1 eV were 0.3 eV from measured ones on average, and anion vacancies' 0.5 eV."}, "notes": ["Charges from +1 to −3 were calculated, in a supercell of 48 atoms whose images lie 10.3 Å apart. There, at one mean-value k-point, away from Γ, VASP relaxed 14 defect structures with PBEsol, and then, with r²SCAN, the best at each charge that the defect held. A relaxation stops, often at its first step in the second functional, once it is predicted to gain under 4 meV more in the first or 8 meV in the second, and that gain is counted. One that runs out of steps may have up to 50 meV left. The size correction (after Kumagai and Oba) uses a static permittivity of 8.5 to 9.9 by axis.", "Where Ag has a partly filled d or f shell, its levels are less sure, since its structures and spins come from semilocal functionals, and a hybrid too can misplace such a shell.", "Only the nearest neighbours are listed, so longer bonds may be left out.", "The remaining notes are on the crystal's structure and ground state.", "r²SCAN puts Cu's and Ag's filled d levels too high, so such a compound's gap is typically 0.6 to 1.1 eV too narrow, and can close."], "caution": "Some of these results are doubtful; see the notes after them.", "values": {"host_band_gap_eV": 2.12, "stable_charges": [0, -1], "transition_levels": [{"charges": "0/-1", "above_valence_band_eV": null, "below_conduction_band_eV": null}]}, "structure": {"cell": {"a": 5.555, "c": 10.663}, "sites": [["Ag", "2a", 0, 0, 0], ["Cu", "2b", 0, 0, 0.5], ["Cd", "2c", 0, 0.5, 0.25], ["Si", "2d", 0, 0.5, 0.75], ["S", "8g", 0.1992, 0.2644, 0.6291]], "relaxed_in": "r²SCAN", "starting_structure": "a calculated one from the Open Quantum Materials Database"}, "ground_state": {"method": "r²SCAN", "program": "our DFT code", "energy_above_hull_meV_per_atom": 11, "magnetic_order": "none"}, "notes_on_the_results": {"notes": ["VASP then ran HSE06 on three of the defect's structures and on the perfect cell, with the atoms held. Those are the states that were stable in r²SCAN or might become so, with any other spin that lay lowest in PBEsol but that neither of the two could hold, and the hybrid hasn't tested any other charge. The valence-band top is the perfect cell's highest level, moved by r²SCAN's step from its k-point to the true top, and the gap of 2.1 eV is HSE06's by our DFT code.", "A carrier that is widely spread in r²SCAN isn't shown to be localised in the hybrid. In so small a cell its exchange with itself and the size correction then make its level too deep, so that isn't settled. In our tests such acceptors came out 0.15 to 0.35 eV deeper than measured.", "As the Fermi level rises through the gap, the defect's charge goes from 0 to −1. (0/−1) isn't settled, and came out 0.36 eV above the valence-band top and 1.75 eV below the conduction-band bottom. No positive state was found to be stable in the gap (though the crossing (+1/0) lies only 0.09 eV inside the valence band).", "Counting from the valence-band top, the study from r²SCAN's energies, in the same gap, has (0/−1) at 0.16 eV.", "At a charge of −1, it has 4 S at 2.56 Å, where Cd had 4 S at 2.57 Å. At a charge of 0, with one unpaired electron and 52% of the atoms' spin on three Cu, three S and one Ag, it has 4 S at 2.54 to 2.57 Å, where Cd had 4 S at 2.57 Å."]}, "run_times": {"this_property": ["Our DFT code, r²SCAN single point (8 atoms, 4×4×4 k-mesh): 8 s on 4 vCPUs (AMD EPYC).", "Our DFT code, HSE06 single point with band energies (8 atoms, 5×5×5 k-mesh, bands at 1 k-point): 57 s on 16 vCPUs (AMD EPYC).", "Our DFT code, r²SCAN single point with band energies (8 atoms, 128 k-points, bands at 4 k-points): 10 s on 4 vCPUs (AMD EPYC).", "Our DFT code, r²SCAN DFPT Γ-point phonons, permittivity and Born charges with their ground state (8 atoms, 128 k-points, further k-points of its own for the field's response): 43 s on 16 vCPUs (AMD EPYC).", "pydefect, finite-size charge corrections, 16 runs: 2 to 3 s each on 4 vCPUs, summing to 40 s.", "Its runs, timed or not, include those on the perfect crystal, and the semilocal search for the defect's structures."]}}